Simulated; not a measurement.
{"material": "amorphous SiO₂/largely crystalline HfO₂ with an oxide layer of 75% Be and 25% Th", "family": "dipole layers between amorphous silica and largely crystalline hafnia", "design": {"dopant": "Be", "codopant": "Th", "share": 25}, "added_cations_1e14_per_cm2": {"Be": 5.44, "Th": 1.81}, "method": "Learned potentials made this structure. NEP89 quenched the two films, and PET-MAD relaxed them, and then, with every mass set to 25 u, melted the middle of the stack at 5000 K, held it at 3200 K for 4.5 ps, cooled it to 1400 K in 9 ps and then to 100 K, and relaxed it. r²SCAN at 500 eV (PAW, Γ point, dipole correction) then relaxed it for up to 12 steps, towards 0.12 eV/Å. Atoms tagged 0 stayed where the potentials put them, and those tagged 2 moved as one body. The undoped stacks' and crystalline oxides' values were calculated beforehand in the DFT code, with the same PAW files. A threshold shift is the vacuum step of a blank, which is the same stack with a layer of HfO₂, less this stack's.", "check_against_measurements": "This method missed its check: for six elements, differences between mean shifts were 0.32 V off, where 0.25 was allowed and predicting no change gives 0.44. That supports a large change's direction, and not its size. The other quantities are unchecked. No measured shift was compared for Be. No measured shift was compared for Th.", "limits": "There is no silicon channel, gate metal or fixed charge, and the layer was put at the interface by hand. The potentials have no explicit long-range electrostatics. PET-MAD's energies favour large dipoles more than r²SCAN's do, so it probably exaggerates differences between layers. The slab's free faces can set its gap. The melt's height is fixed by an assumed volume for each oxide, which the added thickness mostly repeats.", "note": "This is one small glass. Its step scatters from glass to glass by 0.6 to 1.2 V, depending on the layer, so only the mean of many is a prediction. A state's shares are as the DFT code divides it among the atoms, and another division would give other shares.", "zero_of_the_shifts": "The blank only adds HfO₂ to HfO₂, which should shift nothing, yet its vacuum step lies 0.26 ± 0.05 V from that of the stack with no layer, for an unknown cause. So the zero of these shifts is unsure by about that much, and those from the blank were mostly more negative than the measured ones. This layer's mean shift is negative from the blank and positive from the stack with no layer, so the calculation doesn't show which way it moves a threshold.", "threshold_shift_of_all_cells_V": {"mean": -0.109, "standard_error": 0.065, "cells": 127, "mean_from_the_stack_with_no_layer": 0.157}, "r2SCAN": {"vacuum_step_hafnia_less_silica_eV": 0.504, "slab_gap_eV": 3.258, "highest_filled_state_shares": {"Si": 0.0, "O": 0.96, "Hf": 0.04, "Be": 0.0, "Th": 0.0}, "lowest_empty_state_shares": {"Si": 0.14, "O": 0.47, "Hf": 0.03, "Be": 0.03, "Th": 0.34}, "threshold_shift_V": -2.282, "largest_force_left_eV_per_angstrom": 0.064, "dopants": {"Be": {"effective_coordination_number": 3.17, "oxygen_bond_angstrom": 1.573, "share_of_its_oxygens_on_Si": 0.67, "share_of_its_oxygens_on_Hf": 0.44}, "Th": {"effective_coordination_number": 5.62, "oxygen_bond_angstrom": 2.337, "share_of_its_oxygens_on_Si": 0.64, "share_of_its_oxygens_on_Hf": 0.55}}, "Si_O_Si_bridges": 38, "oxygens_on_one_Si": 19, "O_O_bonds": 0}, "structure_from_the_learned_potentials": {"cell_angstrom": [10.5, 10.5, 28.0], "elements": "Si O O Si O O O O O O O O O O Si O O O O Si O Si O Si O O O Si O O Si O Si Si O O O O O Si O O Si Si Si Si Si O O O O O O Si Si O O O Si Si Si Si O O O O O O Si Si O O O O O Hf O O Hf Hf O O O Hf Hf O Hf O Hf O O Hf O O O O O O O O O O Hf Hf O Hf O Hf Hf Hf O O Hf O O O O O O O O Hf O O O O O O Hf O O Hf O Hf Hf O Hf O Hf Hf Hf O O O O O O O O Be Th Be Be O O O Th O Be Be O Be", "tags": "011000001100101101111111010100100110011011101011111001101100001100000110122221121212221222111222221221211121111121112211121121211222111122212122111111111111111111", "positions_angstrom": [[5.218, 5.362, 7.981], [2.029, 5.185, 12.222], [8.371, 3.631, 9.304], [4.324, 3.213, 6.092], [1.137, 1.319, 5.908], [6.629, 0.207, 6.11], [0.399, 10.289, 8.062], [4.559, 6.758, 7.422], [2.925, 4.443, 9.896], [4.887, 8.885, 16.267], [2.836, 3.386, 5.45], [2.194, 7.564, 6.638], [0.954, 8.711, 9.994], [7.838, 1.337, 8.227], [1.751, 3.365, 9.364], [9.224, 6.026, 10.036], [4.456, 1.588, 6.221], [8.76, 8.961, 9.462], [7.208, 6.979, 11.153], [0.299, 1.493, 11.223], [5.597, 5.552, 9.506], [4.669, 9.624, 9.42], [3.724, 9.663, 10.736], [10.129, 8.089, 15.332], [0.028, 6.51, 5.489], [9.456, 7.955, 11.815], [10.154, 7.907, 7.643], [8.923, 6.504, 11.546], [5.563, 3.87, 5.216], [4.366, 4.037, 7.514], [3.933, 2.494, 13.8], [4.326, 9.26, 6.269], [7.028, 4.199, 5.918], [9.489, 4.771, 9.068], [2.169, 10.063, 16.672], [3.38, 8.829, 8.634], [7.637, 2.713, 6.126], [6.028, 8.742, 9.707], [4.6, 5.882, 11.794], [1.472, 2.885, 6.186], [2.871, 7.178, 10.718], [7.448, 9.661, 11.696], [7.503, 8.688, 10.436], [0.607, 7.782, 6.319], [3.021, 5.615, 11.08], [0.201, 0.11, 6.44], [6.681, 9.858, 13.146], [6.758, 4.454, 11.623], [0.73, 4.709, 14.434], [10.468, 2.697, 12.28], [0.386, 0.115, 12.124], [1.792, 2.91, 7.778], [9.182, 0.542, 6.129], [6.02, 5.72, 11.027], [8.175, 2.059, 9.645], [9.522, 5.233, 7.539], [7.034, 2.011, 10.843], [1.584, 2.034, 10.325], [10.381, 8.952, 8.875], [7.81, 1.194, 6.626], [5.103, 0.162, 6.662], [3.623, 8.076, 7.208], [0.404, 4.21, 9.538], [9.52, 1.375, 10.221], [5.194, 0.178, 8.27], [0.514, 9.245, 5.605], [6.644, 5.122, 7.213], [0.252, 3.848, 5.713], [9.777, 5.136, 5.952], [6.598, 2.922, 12.144], [9.048, 5.387, 12.655], [8.309, 4.967, 5.23], [7.392, 9.463, 16.737], [5.52, 8.521, 20.96], [5.521, 5.802, 20.775], [2.023, 7.056, 22.357], [2.022, 5.803, 20.775], [7.204, 4.782, 19.07], [9.067, 5.503, 18.622], [5.518, 1.801, 22.348], [7.356, 9.357, 19.223], [3.768, 0.508, 22.713], [3.725, 9.671, 18.976], [7.269, 9.639, 21.246], [0.27, 4.394, 21.263], [2.017, 3.276, 20.966], [4.192, 5.382, 15.639], [7.266, 2.948, 22.783], [9.017, 1.801, 22.351], [9.019, 3.279, 20.97], [7.64, 2.842, 13.429], [5.078, 2.234, 17.006], [3.332, 2.061, 18.011], [7.269, 8.203, 22.779], [2.013, 0.553, 20.762], [9.024, 5.807, 20.781], [9.016, 0.554, 20.762], [2.022, 8.523, 20.959], [6.242, 7.256, 17.85], [0.267, 2.948, 22.784], [5.518, 0.55, 20.761], [0.074, 8.852, 13.919], [3.769, 4.391, 21.255], [2.067, 0.361, 18.525], [9.163, 4.345, 16.976], [5.4, 5.617, 18.621], [3.771, 8.205, 22.778], [2.025, 3.769, 18.328], [9.654, 3.748, 13.636], [9.46, 2.409, 16.939], [9.954, 2.148, 15.015], [2.579, 1.666, 13.56], [5.52, 7.055, 22.358], [9.266, 7.324, 18.072], [2.714, 9.315, 14.264], [5.229, 4.218, 17.086], [7.266, 0.506, 22.718], [3.773, 5.76, 22.73], [3.7, 4.566, 19.164], [5.161, 10.294, 12.859], [0.811, 2.056, 17.789], [3.77, 9.639, 21.241], [8.711, 0.85, 17.859], [7.576, 0.289, 14.045], [7.271, 5.76, 22.735], [3.416, 6.92, 14.551], [9.021, 8.526, 20.967], [0.416, 9.794, 19.043], [9.122, 9.33, 18.185], [5.52, 3.275, 20.964], [0.278, 5.76, 22.738], [2.016, 1.801, 22.35], [10.108, 9.422, 16.275], [5.632, 9.264, 18.233], [3.028, 8.235, 16.122], [0.306, 4.526, 19.115], [0.271, 9.641, 21.243], [0.265, 0.506, 22.719], [9.023, 7.058, 22.364], [6.813, 7.752, 15.708], [7.269, 4.393, 21.26], [0.879, 7.104, 15.822], [3.767, 2.949, 22.779], [0.274, 8.204, 22.777], [2.054, 4.706, 16.621], [3.774, 6.626, 17.189], [7.352, 1.974, 16.099], [4.653, 1.953, 15.141], [5.96, 0.72, 17.831], [7.496, 1.687, 14.592], [1.109, 0.366, 14.644], [7.37, 0.592, 17.014], [10.27, 9.112, 12.413], [6.361, 8.349, 13.767], [3.429, 4.047, 14.164], [8.712, 7.341, 15.221], [4.032, 8.424, 12.809], [5.956, 6.023, 15.223], [1.062, 5.535, 15.733], [2.466, 8.521, 10.033], [5.075, 2.641, 12.617], [2.052, 4.623, 13.588]]}, "structure_after_r2SCAN": {"cell_angstrom": [10.5, 10.5, 28.0], "elements": "Si O O Si O O O O O O O O O O Si O O O O Si O Si O Si O O O Si O O Si O Si Si O O O O O Si O O Si Si Si Si Si O O O O O O Si Si O O O Si Si Si Si O O O O O O Si Si O O O O O Hf O O Hf Hf O O O Hf Hf O Hf O Hf O O Hf O O O O O O O O O O Hf Hf O Hf O Hf Hf Hf O O Hf O O O O O O O O Hf O O O O O O Hf O O Hf O Hf Hf O Hf O Hf Hf Hf O O O O O O O O Be Th Be Be O O O Th O Be Be O Be", "tags": "011000001100101101111111010100100110011011101011111001101100001100000110122221121212221222111222221221211121111121112211121121211222111122212122111111111111111111", "positions_angstrom": [[5.218, 5.362, 7.981], [2.154, 5.167, 12.162], [8.484, 3.636, 9.281], [4.324, 3.213, 6.092], [1.137, 1.319, 5.908], [6.629, 0.207, 6.11], [0.399, 10.289, 8.062], [4.559, 6.758, 7.422], [3.039, 4.494, 9.829], [5.131, 9.018, 16.154], [2.836, 3.386, 5.45], [2.194, 7.564, 6.638], [0.968, 8.697, 9.981], [7.838, 1.337, 8.227], [1.834, 3.426, 9.349], [9.278, 6.071, 10.021], [4.456, 1.588, 6.221], [8.759, 8.971, 9.396], [7.286, 7.053, 11.119], [0.386, 1.566, 11.187], [5.667, 5.609, 9.476], [4.657, 9.648, 9.426], [3.687, 9.74, 10.71], [10.375, 8.149, 15.227], [0.028, 6.51, 5.489], [9.543, 8.04, 11.774], [10.154, 7.907, 7.643], [9.026, 6.582, 11.533], [5.563, 3.87, 5.216], [4.366, 4.037, 7.514], [4.102, 2.604, 13.733], [4.326, 9.26, 6.269], [7.028, 4.199, 5.918], [9.567, 4.806, 9.076], [2.405, 10.182, 16.57], [3.38, 8.829, 8.634], [7.637, 2.713, 6.126], [6.007, 8.773, 9.771], [4.706, 5.926, 11.754], [1.472, 2.885, 6.186], [2.951, 7.208, 10.686], [7.584, 9.761, 11.605], [7.534, 8.724, 10.411], [0.607, 7.782, 6.319], [3.133, 5.651, 11.038], [0.201, 0.11, 6.44], [6.835, 9.998, 13.052], [6.909, 4.528, 11.537], [0.921, 4.776, 14.386], [10.529, 2.789, 12.208], [0.499, 0.189, 12.061], [1.792, 2.91, 7.778], [9.182, 0.542, 6.129], [6.122, 5.775, 10.987], [8.268, 2.07, 9.621], [9.522, 5.233, 7.539], [7.163, 2.054, 10.834], [1.682, 2.108, 10.31], [10.381, 8.952, 8.875], [7.81, 1.194, 6.626], [5.103, 0.162, 6.662], [3.623, 8.076, 7.208], [0.517, 4.321, 9.518], [9.638, 1.4, 10.146], [5.194, 0.178, 8.27], [0.514, 9.245, 5.605], [6.644, 5.122, 7.213], [0.252, 3.848, 5.713], [9.777, 5.136, 5.952], [6.753, 3.01, 12.102], [9.168, 5.474, 12.641], [8.309, 4.967, 5.23], [7.655, 9.599, 16.588], [5.821, 8.664, 20.8], [5.822, 5.945, 20.615], [2.324, 7.2, 22.197], [2.324, 5.946, 20.615], [7.508, 4.909, 18.905], [9.363, 5.64, 18.466], [5.819, 1.944, 22.188], [7.646, 9.468, 19.07], [4.069, 0.651, 22.553], [3.998, 9.79, 18.826], [7.57, 9.782, 21.085], [0.572, 4.537, 21.103], [2.318, 3.42, 20.806], [4.453, 5.504, 15.538], [7.568, 3.092, 22.623], [9.318, 1.944, 22.191], [9.321, 3.423, 20.81], [7.782, 2.978, 13.388], [5.386, 2.364, 16.88], [3.628, 2.194, 17.889], [7.57, 8.346, 22.619], [2.314, 0.696, 20.602], [9.325, 5.951, 20.621], [9.318, 0.698, 20.602], [2.323, 8.666, 20.799], [6.539, 7.382, 17.687], [0.569, 3.091, 22.624], [5.819, 0.694, 20.601], [0.332, 8.884, 13.804], [4.071, 4.534, 21.095], [2.357, 0.509, 18.405], [9.454, 4.505, 16.786], [5.7, 5.745, 18.482], [4.073, 8.348, 22.618], [2.329, 3.894, 18.221], [9.811, 3.847, 13.62], [9.738, 2.556, 16.868], [10.165, 2.226, 14.947], [2.729, 1.816, 13.49], [5.822, 7.198, 22.198], [9.561, 7.456, 17.921], [2.943, 9.443, 14.206], [5.523, 4.348, 16.94], [7.568, 0.65, 22.558], [4.074, 5.903, 22.57], [4.008, 4.692, 19.009], [5.321, 10.421, 12.716], [1.09, 2.177, 17.648], [4.072, 9.783, 21.081], [8.979, 0.97, 17.718], [7.739, 0.44, 13.924], [7.572, 5.903, 22.575], [3.637, 7.041, 14.479], [9.322, 8.669, 20.807], [0.703, 9.938, 18.896], [9.408, 9.461, 18.065], [5.822, 3.419, 20.804], [0.579, 5.904, 22.578], [2.318, 1.944, 22.19], [10.364, 9.51, 16.134], [5.912, 9.397, 18.113], [3.289, 8.357, 16.069], [0.585, 4.642, 18.951], [0.573, 9.785, 21.083], [0.566, 0.65, 22.558], [9.324, 7.201, 22.204], [7.059, 7.865, 15.61], [7.571, 4.537, 21.1], [1.116, 7.178, 15.732], [4.069, 3.092, 22.619], [0.576, 8.347, 22.617], [2.341, 4.831, 16.52], [4.059, 6.746, 17.099], [7.558, 2.116, 16.009], [4.857, 2.047, 15.045], [6.227, 0.837, 17.719], [7.683, 1.819, 14.513], [1.301, 0.428, 14.588], [7.63, 0.716, 16.903], [10.422, 9.177, 12.343], [6.541, 8.5, 13.681], [3.634, 4.162, 14.1], [8.946, 7.438, 15.095], [4.217, 8.512, 12.764], [6.2, 6.148, 15.056], [1.278, 5.61, 15.676], [2.483, 8.542, 10.042], [5.221, 2.752, 12.536], [2.228, 4.657, 13.547]]}, "run_times": ["melt and quench of 2 cells with the learned potential PET-MAD, 64 runs (162 atoms): 2,350 to 7,315 s each on 4 vCPUs (AMD EPYC, Intel Xeon).", "r²SCAN relaxation, 128 runs (162 atoms): 141 to 1,270 s each on 16 vCPUs (AMD EPYC, Intel Xeon).", "HSE06 single point, 4 runs (162 atoms): 645 to 1,052 s each on 16 vCPUs (AMD EPYC, Intel Xeon)."]}